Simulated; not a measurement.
{"formula": "Mn3Pd12Au", "space_group": "P4/mmm", "property": "relaxed structure and formation energy", "method": {"name": "r²SCAN", "program": "dft", "known_error": "On magnetic metals in our tests, it missed measured formation enthalpies by 0.08 eV per atom and volumes by 2% on average. Its competing phases and elements may have used any of our builds. Put on one zero, their energies agreed within 0.13 meV per atom in nine of ten, but about one magnetic run in fifty ended in another state."}, "notes": ["A learned potential took the relaxation's first steps, and DFT finished it. No distortion of lower symmetry was looked for, except any that an order of spins or orbitals brings, so the crystal may be unstable against one.", "The values with spin–orbit coupling rest on a further run, with no atom moved and the spins started along c. All the others leave it out.", "The hull is built from a list of measured and predicted phases of these elements, in the same method. Most of those were relaxed by a learned potential and then loosely by DFT, which in a few left the potential's cell as it was.", "In our tests the cohesive energies of 22 transition metals missed by 0.4 eV per atom on average, and a compound carries its elements' errors in proportion.", "The states at the Fermi level are averaged over about 0.1 eV.", "A label such as Mn1 counts that element's sites, in the structure's order.", "The formation energy is relative to antiferromagnetic δ-Mn (lower in r²SCAN than its usual form), fcc Pd (ferromagnetic in r²SCAN, unlike the real metal; the moments lower that metal by about 10 meV per Pd atom) and fcc Au.", "Our list of phases has no other structure of this formula, so none was compared.", "r²SCAN can give a metal moments that are too large, or that the real one lacks, and can choose the wrong order."], "caution": "Some of these results are doubtful; see the notes after them.", "structure": {"cell": {"a": 3.913, "c": 15.708}, "sites": [["Mn", "1a", 0, 0, 0], ["Mn", "2g", 0, 0, 0.248], ["Pd", "1c", 0.5, 0.5, 0], ["Pd", "1d", 0.5, 0.5, 0.5], ["Pd", "2h", 0.5, 0.5, 0.2471], ["Pd", "4i", 0, 0.5, 0.1237], ["Pd", "4i", 0, 0.5, 0.3704], ["Au", "1b", 0, 0, 0.5]], "relaxed_in": "r²SCAN", "before_relaxation": {"source": "a calculated one from the Alexandria database", "space_group": "P4/mmm", "cell": {"a": 3.942, "c": 15.791}, "sites": [["Mn", "1a", 0, 0, 0], ["Mn", "2g", 0, 0, 0.2474], ["Pd", "1c", 0.5, 0.5, 0], ["Pd", "1d", 0.5, 0.5, 0.5], ["Pd", "2h", 0.5, 0.5, 0.2463], ["Pd", "4i", 0, 0.5, 0.1234], ["Pd", "4i", 0, 0.5, 0.3694], ["Au", "1b", 0, 0, 0.5]]}}, "values": {"formation_energy_eV_per_atom": -0.292, "energy_above_hull_meV_per_atom": 5, "cohesive_energy_eV_per_atom": 4.19, "band_gap_eV": 0.0, "states_at_fermi_level_per_eV_per_atom": 0.87, "unenhanced_sommerfeld_coefficient_mJ_per_K2_per_mol_of_atoms": 2.04, "density_g_per_cm3": 11.31, "volume_Å3_per_atom": 15.03, "magnetic_order": "antiferromagnetic", "kind_of_order_is_decided_in_this_method": false, "net_moment_μB_per_formula_unit": 0.0, "formation_energy_with_spin_orbit_eV_per_atom": -0.292, "band_gap_with_spin_orbit_eV": 0.0, "states_at_fermi_level_with_spin_orbit_per_eV_per_atom": 0.88, "dimensions_of_bonding": 3, "is_polar": false, "nearest_neighbours_Å": {"Mn–Pd": 2.74, "Pd–Pd": 2.75, "Pd–Au": 2.77}, "neighbours": {"Mn1 and Mn2": "12 Pd at 2.74 to 2.77 Å [cuboctahedron]", "Pd1, Pd3 and Pd4": "8 Pd at 2.75 to 2.77 Å and 4 Mn at 2.76 to 2.77 Å [cuboctahedron]", "Pd2": "4 Au at 2.77 Å and 8 Pd at 2.82 Å [cuboctahedron]", "Pd5": "2 Mn at 2.74 Å, 8 Pd (2 at 2.75, 4 at 2.77 and 2 at 2.82 Å) and 2 Au at 2.82 Å [cuboctahedron]", "Au": "12 Pd (4 at 2.77 and 8 at 2.82 Å) [cuboctahedron]"}, "shortest_distances_of_other_pairs_Å": {"Mn–Mn": 3.89, "Au–Au": 3.91, "Mn–Au": 3.96}, "lowest_mixture_of_other_formulas": [{"formula": "Mn3Pd11", "space_group": "Cmmm", "share_of_atoms": 0.656, "formation_energy_eV_per_atom": -0.321, "structure_is_from": "our own calculations"}, {"formula": "MnPd5Au2", "space_group": "Pbam", "share_of_atoms": 0.25, "formation_energy_eV_per_atom": -0.249, "structure_is_by_analogy": true}, {"formula": "MnPd5", "space_group": "Cmmm", "share_of_atoms": 0.094, "formation_energy_eV_per_atom": -0.261, "structure_is_by_analogy": true}], "energy_above_that_mixture_meV_per_atom": 5}, "notes_on_the_results": {"notes": ["The relaxed crystal is itself among the listed phases, one from Alexandria.", "The magnetic order is undecided, since the lowest states are too close to rank with confidence."]}, "run_times": {"relaxation_and_ground_state": ["The learned potential PET-OMat, first guess at the structure, which DFT may not use (16 atoms): 9 s on 4 vCPUs (AMD EPYC).", "r²SCAN single point, 5 runs (16 atoms, spin-polarised): from 31 s (32 k-points) to 73 s (200 k-points, light settings) on 4 vCPUs (Intel Xeon), summing to 4.9 min.", "r²SCAN single point, 15 runs (spin-polarised): from 18 s (32 atoms, 100 k-points, light settings) to 3.5 min (32 atoms, 576 k-points) on 16 vCPUs, summing to 12 min.", "r²SCAN relaxation (16 atoms, 196 k-points, spin-polarised, 4 steps): 15 s on 16 vCPUs (AMD EPYC).", "r²SCAN single point (32 atoms, 324 k-points, spin-polarised): 39 min on 32 vCPUs (Intel Xeon).", "r²SCAN single point with band energies (32 atoms, 576 k-points, bands at 77 k-points, spin-polarised): 3.3 min on 16 vCPUs (Intel Xeon).", "r²SCAN single point with density of states (32 atoms, 64 k-points, 512-point k-mesh for the density of states, spin-polarised): 1.9 min on 16 vCPUs (Intel Xeon).", "r²SCAN+SOC single point with density of states (32 atoms, 64 k-points, 512-point k-mesh for the density of states): 11 min on 16 vCPUs (Intel Xeon).", "Together these used 28 vCPU-hours."]}}